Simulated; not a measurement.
{"formula": "Ti2InC", "space_group": "P6_3/mmc", "property": "the elastic constants, and the bulk, shear and Young's moduli", "method": {"name": "small strains, starting from the crystal as relaxed in LAK", "program": "VASP 6.6.1", "run_in": "LAK", "as_run": ["VASP strained the relaxed crystal, in LAK."], "in_general": "The cell is strained slightly along each independent direction, its atoms are relaxed, and the elastic constants are read from the stresses, in the ground state's own method and magnetic order. The moduli are Hill's means for a dense polycrystal at 0 K. They say how a perfect crystal gives at first, and nothing of when it yields or breaks. Our DFT code, VASP or ABINIT gives the forces and stresses, and our own scripts fit the constants to them. Outside our DFT code they also relax the atoms, and they correct VASP's stress for its cutoff."}, "notes": ["VASP strained the relaxed crystal, in LAK."], "structure": {"cell": {"a": 3.159, "c": 14.327}, "sites": [["Ti", "4f", "1/3", "2/3", 0.5778], ["In", "2c", "1/3", "2/3", 0.25], ["C", "2a", 0, 0, 0]], "relaxed_in": "LAK", "starting_structure": "a calculated one from the Materials Project"}, "values": {"bulk_modulus_in_GPa": 132, "shear_modulus_in_GPa": 105, "Young's_modulus_in_GPa": 249}, "notes_on_the_results": {"notes": ["Elastic constants in GPa (atoms relaxed under strains of about 2%, x along a and y in the plane of a and b): C₁₁ = 300, C₁₂ = 64.2, C₁₃ = 52.4, C₃₃ = 258, C₄₄ = 90.7.", "A polycrystal, by Hill's mean: bulk modulus 132 GPa, shear modulus 105 GPa, Young's modulus 249 GPa, Poisson's ratio 0.19."]}, "run_times": {"this_calculation": ["The learned potential PET-OMat, finite-difference Hessian to precondition DFT's relaxation, 4 runs (8 atoms): 8 to 9 s each on 4 vCPUs (AMD EPYC), summing to 33 s.", "VASP, LAK relaxation in a fixed cell for the elastic constants, 2 runs (8 atoms, 2,205 k-points, 3 steps): 6.6 to 15 min each on 16 vCPUs (AMD EPYC).", "VASP, LAK relaxation in a fixed cell for the elastic constants, 2 runs (8 atoms, 2,205 k-points): 39 min (5 steps) and 96 min (9 steps) on 32 vCPUs.", "Together these used 78 vCPU-hours."]}}